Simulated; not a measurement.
{"formula": "C5H5Ag2Cl2NS", "space_group": "P2_1/c", "property": "band gap", "method": {"name": "HSE06, without phonons or spin–orbit coupling, but for the values that name the coupling", "program": "dft", "known_error": "In our tests on 80 compounds of Cu or Ag, HSE06 missed the measured gap by 0.35 eV on average, and was usually too narrow."}, "notes": ["HSE06's band edges were sought on its k-mesh, at points where the ground state's bands lie at or near their edges, and where its own levels pointed to a narrower gap. So a place that symmetry doesn't fix is usually taken from those bands, and is only rough.", "Coordinates of k are in the reciprocal axes of the conventional cell."], "structure": {"cell": {"a": 4.169, "b": 10.313, "c": 19.041, "beta": 91.55}, "sites": [["Ag", "4e", 0.212, 0.1479, 0.4797], ["Ag", "4e", 0.2488, 0.6334, 0.5402], ["C", "4e", 0.0069, 0.6271, 0.2454], ["C", "4e", 0.027, 0.1782, 0.1317], ["C", "4e", 0.1184, 0.102, 0.1903], ["C", "4e", 0.1878, 0.7188, 0.8578], ["C", "4e", 0.3083, 0.699, 0.7924], ["N", "4e", 0.2193, 0.7241, 0.2382], ["H", "4e", 0.0516, 0.073, 0.302], ["H", "4e", 0.2632, 0.6558, 0.9006], ["H", "4e", 0.2881, 0.0235, 0.1841], ["H", "4e", 0.319, 0.7419, 0.1904], ["H", "4e", 0.4818, 0.6241, 0.7813], ["S", "4e", 0.1828, 0.1433, 0.0506], ["Cl", "4e", 0.2969, 0.5387, 0.0832], ["Cl", "4e", 0.3195, 0.1459, 0.8679]], "relaxed_in": "r²SCAN+rVV10", "starting_structure": "a measured one from the Crystallography Open Database"}, "values": {"band_gap_eV": 2.76, "gap_type": "indirect, but nearly direct", "valence_top_at": "zone-boundary point k = (0, 0.5, 0)", "conduction_bottom_at": "Γ", "least_direct_gap_eV": 2.78, "least_direct_gap_at": "near k = (0.03, 0.29, −0.08)", "band_gap_with_spin_orbit_eV": 2.75}, "ground_state": {"method": "r²SCAN+rVV10", "program": "dft", "energy_above_hull_meV_per_atom": 170, "band_gap_eV": 2.02, "magnetic_order": "none"}, "notes_on_the_results": {"notes": ["The gap with spin–orbit coupling is HSE06's, less the 0.01 eV that the coupling takes from the gap in r²SCAN on this structure."]}, "run_times": {"this_property": ["HSE06 single point with band energies (64 atoms, 10 k-points, bands at 8 k-points): 50 s on 32 vCPUs (AMD EPYC).", "r²SCAN single point, 2 runs (64 atoms): 9 s (12 k-points) and 19 s (48 k-points) on 16 vCPUs (AMD EPYC).", "r²SCAN single point with band energies, 3 runs (64 atoms, 12 k-points): from 8 s (bands at 17 k-points) to 26 s (bands at 39 k-points) on 16 vCPUs (AMD EPYC), summing to 55 s.", "r²SCAN+SOC single point with band energies (64 atoms, 12 k-points, with a search for the band edges over many further k-points): 36 s on 16 vCPUs (AMD EPYC).", "Together these used 58 vCPU-minutes.", "Of these, the runs added for a study of the band edges with spin–orbit coupling (methods run: r²SCAN, r²SCAN+SOC) used 32 vCPU-minutes.", "A calculation may also rest on runs that weren't added for it."]}}